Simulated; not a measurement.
{"formula": "Ni9IrZn2", "space_group": "P4/mmm", "property": "magnetocrystalline anisotropy and orbital moments", "method": {"name": "r²SCAN with spin–orbit coupling, in the projected form, by second variation, summed by tetrahedra, without the spins' canting", "program": "dft", "known_error": "On 20 ferromagnetic metals in our tests, given their measured structures and orders, it had the measured easy direction for 16 and the anisotropy constant within a factor of two for 10, but another order can reverse its sign. r²SCAN has no unique form for spins that can tilt. On 60 random magnets with small cells, in the DFT code but with smearing, older PAW data and coarser k-meshes, the spin–orbit part in its multicollinear form, which we trust less, differed from the projected form's by a median of 21%, and had the other sign for 6."}, "notes": ["The anisotropy field is 2K/M, the magnetic hardness is √(K/μ₀M²), and the bound on the energy product is for a coercivity as large as that field.", "With so heavy an element, second variation can be a third off a self-consistent result.", "The anisotropy is for 0 K, and includes the dipolar energy. We haven't tested the orbital moments against measurements.", "An element's sites are numbered as they come in the structure.", "The remaining notes are on the crystal's structure and ground state.", "The magnetic orders were compared without spin–orbit coupling, which is strong on Ir, and can change which is lowest.", "r²SCAN can give a metal moments that are too large, or that the real one lacks, and can choose the wrong order."], "caution": "The crystal's structure or ground state is in some doubt; see the notes after the results.", "structure": {"cell": {"a": 3.567, "c": 10.571}, "sites": [["Ni", "1a", 0, 0, 0], ["Ni", "2e", 0, 0.5, 0.5], ["Ni", "2g", 0, 0, 0.3347], ["Ni", "4i", 0, 0.5, 0.1691], ["Ir", "1c", 0.5, 0.5, 0], ["Zn", "2h", 0.5, 0.5, 0.3371]], "relaxed_in": "r²SCAN", "starting_structure": "a calculated one from the Alexandria database"}, "values": {"anisotropy_constant_MJ_per_m3": 6.62, "anisotropy_energy_meV_per_magnetic_atom": 0.56, "easy_axis": "c", "direction_is_clear_of_the_k_point_error": true, "anisotropy_field_T": 34, "magnetic_hardness_parameter": 5.95, "bound_on_the_energy_product_kJ_per_m3": 47, "spin_magnetisation_T": 0.48, "orbital_moments_μB": {"spins along c": {"Ni1": 0.053, "Ni2": 0.027, "Ni3": 0.031, "Ni4": 0.04, "Ir": 0.105}, "spins along a": {"Ni1": 0.053, "Ni2": 0.024, "Ni3": 0.033, "Ni4": 0.036, "Ir": 0.132}}}, "ground_state": {"method": "r²SCAN", "program": "dft", "energy_above_hull_meV_per_atom": 12, "magnetic_order": "ferromagnetic", "kind_of_order_is_decided_in_this_method": false}, "notes_on_the_results": {"notes": ["Spin–orbit coupling is added to the collinear state by second variation. In r²SCAN the spin moments within atomic spheres are Ni1 0.73, Ni2 0.45, Ni3 0.53, Ni4 0.69, Ir 0.78, Zn −0.04 μB. The magnetic atoms are taken to be those of Ni1, Ni2, Ni3, Ni4 and Ir.", "The easy axis is c. Spins at right angles to it, along a, cost 0.56 meV per magnetic atom more, so K = 6.62 MJ/m³, to within about 0.29 from the k-points and how they are summed.", "In meV per magnetic atom, the energy along a less that along c is made of +0.54 from spin–orbit coupling in second variation with smearing, +0.02 from removing the smearing and +0.00 from the dipolar fields between the atoms (without a sample's shape). Half the change in each element's spin–orbit energy is Ni −0.08, Ir +0.56, Zn +0.00. That splits what two elements cause together equally between them, and would add up to the first part if second order were exact.", "Orbital moments are means over a site's atoms, projected on orthogonalised (Löwdin) atomic orbitals, in second variation, and positive where parallel to the atom's spin.", "The dipolar part is summed over the spin density of the run without spin–orbit coupling. It leaves out each atom's field on itself, taking an atom to be all the points that lie nearest to it.", "In its projected form, r²SCAN sees the spin density only along the direction that is being tested, so a tilt of the spins away from that direction has no exchange field. Symmetry lets the spins cant when they lie along some of these directions. The projected form leaves out the energy of that canting, which can exceed the whole anisotropy, and reverse its sign.", "The finest k-mesh has 2,304 points. The directions' energies are summed on it by tetrahedra, which have no smearing but converge more slowly with the k-mesh. The density, the spin and orbital moments and the elements' shares have a Gaussian smearing of 0.1 eV. The PAW data and the cutoff, of 627 eV, are the defaults of the DFT code.", "The remaining notes are on the crystal's structure and ground state.", "The magnetic order is undecided, since the lowest states are too close to rank with confidence."]}, "run_times": {"this_property": ["r²SCAN single point (12 atoms, 288 k-points, spin-polarised): 33 s on 4 vCPUs (Intel Xeon).", "NumPy and SciPy, dipolar sum over the spin density: 8 s on 4 vCPUs (Intel Xeon).", "r²SCAN single point with force-theorem magnetic anisotropy, continued from the converged state (12 atoms, 288 k-points, 2,304-point k-mesh for the non-self-consistent bands, spin-polarised): 5.7 min on 4 vCPUs (Intel Xeon).", "Together these used 26 vCPU-minutes."]}}